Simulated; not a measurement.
{"formula": "C4H14Br2N2", "space_group": "P2_1/c", "property": "electric field gradients and quadrupole couplings", "method": {"name": "r²SCAN+rVV10", "program": "dft", "known_error": "In our tests on 74 crystals, 83 quadrupole couplings of various elements lay typically 10% from the measured ones, and within 25% four times in five, though small ones can be far off."}, "notes": ["The gradients are for atoms at rest. Vzz is the tensor's principal value of largest size. A coupling is the size of eQVzz/h, for the isotope's tabulated quadrupole moment Q (Stone, IAEA, INDC(NDS)-0833, 2021). A site's number counts its element's sites in the structure's order.", "Our tests had no ²H, and no ¹⁴N in a molecule. Where water or a CH₃, NH₃ or NH₄ group turns, a measured coupling is an average, and can be far smaller.", "The remaining notes are on the crystal's structure and ground state.", "In a crystal of molecules, the gap in r²SCAN+rVV10 was typically 35 to 45% narrower than by G₀W₀ in our tests."], "values": {"sites": {"C1": {"Vzz_1e21_V_per_m2": 3.93, "asymmetry": 0.21}, "C2": {"Vzz_1e21_V_per_m2": -0.81, "asymmetry": 0.75}, "H1": {"Vzz_1e21_V_per_m2": 2.69, "asymmetry": 0.01, "isotope": "2H", "quadrupole_coupling_size_MHz": 0.186, "highest_NQR_line_MHz": 0.14}, "H2": {"Vzz_1e21_V_per_m2": 2.59, "asymmetry": 0.08, "isotope": "2H", "quadrupole_coupling_size_MHz": 0.179, "highest_NQR_line_MHz": 0.138}, "H3": {"Vzz_1e21_V_per_m2": 2.64, "asymmetry": 0.03, "isotope": "2H", "quadrupole_coupling_size_MHz": 0.183, "highest_NQR_line_MHz": 0.138}, "H4": {"Vzz_1e21_V_per_m2": 2.74, "asymmetry": 0.01, "isotope": "2H", "quadrupole_coupling_size_MHz": 0.19, "highest_NQR_line_MHz": 0.143}, "H5": {"Vzz_1e21_V_per_m2": 2.58, "asymmetry": 0.07, "isotope": "2H", "quadrupole_coupling_size_MHz": 0.178, "highest_NQR_line_MHz": 0.137}, "H6": {"Vzz_1e21_V_per_m2": 2.65, "asymmetry": 0.04, "isotope": "2H", "quadrupole_coupling_size_MHz": 0.183, "highest_NQR_line_MHz": 0.139}, "H7": {"Vzz_1e21_V_per_m2": 2.9, "asymmetry": 0.01, "isotope": "2H", "quadrupole_coupling_size_MHz": 0.201, "highest_NQR_line_MHz": 0.151}, "N": {"Vzz_1e21_V_per_m2": 1.55, "asymmetry": 0.23, "isotope": "14N", "quadrupole_coupling_size_MHz": 0.768, "highest_NQR_line_MHz": 0.619}, "Br": {"Vzz_1e21_V_per_m2": -3.44, "asymmetry": 0.8, "Vzz_axis": "at 85° to the line to its nearest atom, an H", "isotope": "79Br", "quadrupole_coupling_size_MHz": 25.7, "highest_NQR_line_MHz": 14.1}}}, "structure": {"cell": {"a": 4.578, "b": 8.494, "c": 11.191, "beta": 93.37}, "sites": [["C", "4e", 0.0775, 0.2021, 0.0713], ["C", "4e", 0.0983, 0.5599, 0.4717], ["H", "4e", -0.0072, 0.5798, 0.8499], ["H", "4e", 0.1848, 0.2582, -0.0023], ["H", "4e", 0.2042, 0.5065, 0.3963], ["H", "4e", 0.2206, 0.7227, 0.8061], ["H", "4e", 0.2419, 0.1701, 0.1419], ["H", "4e", 0.2711, 0.5977, 0.5374], ["H", "4e", 0.268, 0.6384, 0.9424], ["N", "4e", 0.1152, 0.6772, 0.8778], ["Br", "4e", 0.3866, 0.603, 0.1598]], "relaxed_in": "r²SCAN+rVV10", "starting_structure": "a measured one from the Crystallography Open Database"}, "ground_state": {"method": "r²SCAN+rVV10", "program": "dft", "energy_above_hull_meV_per_atom": 60, "magnetic_order": "none"}, "notes_on_the_results": {"notes": ["By Löwdin's projections, Br's p orbital along the axis of Vzz holds 1.93 electrons, and the two across it 1.88 each on average. These counts move charge from anions to cations, so they compare only between sites with like neighbours, and to about 0.03 electron. In our tests an imbalance of under 0.2 electron followed the gradient poorly."]}, "run_times": {"this_property": ["r²SCAN+rVV10 single point with electric field gradients (44 atoms, 96 k-points): 14 s on 16 vCPUs (AMD EPYC).", "r²SCAN+rVV10 single point (44 atoms, 96 k-points): 15 s on 16 vCPUs (AMD EPYC).", "Together these used 7.7 vCPU-minutes."]}}